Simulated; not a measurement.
{"formula": "LaPd6B", "space_group": "R-3m", "property": "Bader charges", "method": {"name": "r²SCAN, with Bader's analysis of the density", "program": "our DFT code", "known_error": "In our tests on over 100 crystals, our DFT code's and VASP's mean charges of an element differed by 0.01 e in the median, and by about 0.3 e at most, in perchlorates, where our DFT code's match a calculation with all the electrons."}, "notes": ["A Bader charge is not an oxidation state: in a salt it's usually smaller, and in an alloy it also counts how the atoms share the space.", "Our own script averages the atoms' charges, and gives any maximum of the density on a bond between two like atoms of a non-metal or metalloid to those atoms.", "Electrons between the atoms, as in an electride, count as an atom's unless the density has a maximum there."], "structure": {"cell": {"a": 5.647, "c": 14.996}, "sites": [["La", "3a", 0, 0, 0], ["Pd", "18h", 0.1605, 0.8395, 0.2449], ["B", "3b", 0, 0, 0.5]], "relaxed_in": "r²SCAN", "starting_structure": "a calculated one from the Alexandria database"}, "values": {"mean_charges_e": {"La": 1.66, "Pd": -0.34, "B": 0.37}, "mean_basin_volumes_Å3": {"La": 20.5, "Pd": 18.7, "B": 5.6}}, "ground_state": {"method": "r²SCAN", "program": "our DFT code", "energy_above_hull_meV_per_atom": 76, "magnetic_order": "none"}, "run_times": {"this_property": ["Our DFT code, r²SCAN single point with Bader charges (8 atoms, 9×9×9 k-mesh): 27 s on 4 vCPUs (AMD EPYC)."]}}